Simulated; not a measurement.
{"formula": "CaTiTeO6", "space_group": "P-31c", "property": "lattice thermal conductivity", "of": {"temperature_K": 300}, "method": {"name": "the phonons' Boltzmann equation with three-phonon, four-phonon and isotope scattering, and wave-like tunnelling between branches, on forces from r²SCAN", "program": "The DFT code, phono3py 4.13 and FourPhonon 1.3, with our own scripts for the force constants", "known_error": "In our test of r²SCAN near 300 K on 44 crystals that are bonded in three dimensions, it lay typically 13% above single crystals' measured values and 50% above polycrystals', and one in ten was off by a factor of 2."}, "notes": ["The crystal is taken as perfectly ordered, and any mixing of its elements on one kind of site, as in a solid solution, would usually lower the conductivity, and greatly if their masses differ widely.", "The conductivity is a mean over directions, for the perfect lattice as it is at 0 K, whether or not that survives to this temperature.", "The force constants were fitted to the forces in 78 randomly displaced supercells, with Born charges found by perturbation theory with r²SCAN.", "The strongest bonds set the cubic forces' share, which says little of a loosely held atom.", "The carriers' medians are weighted by the heat that each mode carries, and that of the free path needn't be the product of the other two. These medians follow whichever modes still carry the heat, so more scattering can raise them.", "Branches are counted from the lowest at each wavevector.", "The phonons' mesh has 405 wavevectors, and a listed mode's share of the heat is that of all its equivalent wavevectors together. The modes nearest Γ also stand for the longer waves that the mesh misses, so their shares, and those of the lowest frequencies, depend on the mesh.", "Tunnelling between branches is in the conductivity, and is left out of the shares of the heat and of the medians.", "Wavevectors q are in the reciprocal axes of the conventional cell.", "The values leave out spin–orbit coupling.", "The remaining notes are on the crystal's structure and ground state.", "In a wide-gap oxide of Ti, V, Nb, Ta, Mo or W, the gap in r²SCAN is typically 0 to 15% below the measured edge of absorption, by our tests."], "structure": {"cell": {"a": 5.161, "c": 10.01}, "sites": [["Ca", "2b", 0, 0, 0], ["Ti", "2c", "1/3", "2/3", 0.25], ["Te", "2d", "2/3", "1/3", 0.25], ["O", "12i", 0.0062, 0.3759, 0.6434]], "relaxed_in": "r²SCAN", "starting_structure": "a calculated one from the Alexandria database"}, "values": {"conductivity_W_per_m_K": 7.1, "conductivity_by_axis_W_per_m_K": {"a": 8.5, "b": 8.5, "c": 4.2}, "isotopically_pure_conductivity_W_per_m_K": 7.1, "conductivity_in_100_nm_grains_W_per_m_K": 4.9, "conductivity_by_axis_within_one_100_nm_grain_W_per_m_K": {"a": 5.8, "b": 5.8, "c": 2.9}, "frequency_below_which_heat_is_carried_in_100_nm_grains_cm-1": {"50%": 86, "90%": 222}, "percent_of_heat_by_the_lowest_three_branches_in_100_nm_grains": 52, "lattice_thermal_diffusivity_mm2_per_s": 3.0, "isochoric_heat_capacity_MJ_per_m3_K": 2.37, "heat_carriers": {"median_free_path_nm": 29, "median_speed_km_per_s": 3.2, "median_lifetime_ps": 9.9, "percent_of_heat_capacity_that_carries_half_the_heat": 1.3}, "frequency_below_which_heat_is_carried_cm-1": {"50%": 70, "90%": 172}, "percent_of_heat_by_frequency_cm-1": {"0 to 50": 19, "50 to 100": 49, "100 to 150": 18, "150 to 200": 6, "200 to 250": 3, "250 to 300": 1, "over 300": 4}, "percent_of_heat_by_branch": {"1": 19, "2": 19, "3": 24, "4": 5, "5": 9, "6": 5, "7 to 54": 19}, "modes_that_carry_the_most_heat": [{"branch": 3, "at": "q = (1/9, 0, 0)", "equivalent_wavevectors": 6, "frequency_cm-1": 62, "speed_km_per_s": 7.3, "lifetime_ps": 27, "percent_of_heat": 10.9}, {"branch": 3, "at": "q = (1/9, 0, 1/5)", "equivalent_wavevectors": 12, "frequency_cm-1": 68, "speed_km_per_s": 6.5, "lifetime_ps": 11, "percent_of_heat": 5.7}, {"branch": 1, "at": "q = (1/9, 0, 1/5)", "equivalent_wavevectors": 12, "frequency_cm-1": 35, "speed_km_per_s": 3.3, "lifetime_ps": 32, "percent_of_heat": 4.3}, {"branch": 2, "at": "q = (1/9, 0, 1/5)", "equivalent_wavevectors": 12, "frequency_cm-1": 37, "speed_km_per_s": 3.8, "lifetime_ps": 21, "percent_of_heat": 3.7}, {"branch": 1, "at": "q = (1/9, 0, 0)", "equivalent_wavevectors": 6, "frequency_cm-1": 24, "speed_km_per_s": 2.8, "lifetime_ps": 47, "percent_of_heat": 2.7}, {"branch": 3, "at": "q = (0, 0, 1/5)", "equivalent_wavevectors": 2, "frequency_cm-1": 34, "speed_km_per_s": 5.0, "lifetime_ps": 43, "percent_of_heat": 2.2}, {"branch": 2, "at": "q = (1/9, 0, 0)", "equivalent_wavevectors": 6, "frequency_cm-1": 33, "speed_km_per_s": 4.0, "lifetime_ps": 18, "percent_of_heat": 2.1}, {"branch": 5, "at": "q = (1/9, 1/9, 1/5)", "equivalent_wavevectors": 6, "frequency_cm-1": 101, "speed_km_per_s": 6.0, "lifetime_ps": 9.9, "percent_of_heat": 1.8}], "heat_capacity_weighted_anharmonic_linewidth_percent_of_frequency": 1.7, "cubic_forces_at_classical_thermal_displacements_percent_of_harmonic": 14, "four_phonon_percent_of_heat_carrying_phonons_scattering": 4, "tunnelling_percent_of_conductivity": 5}, "ground_state": {"method": "r²SCAN", "program": "dft", "energy_above_hull_meV_per_atom": 0, "magnetic_order": "none"}, "notes_on_the_results": {"notes": ["The conductivity would be 4% higher without four-phonon scattering, and 1% higher in the relaxation-time approximation.", "Our own correction for the longest sound waves, which phono3py's mesh samples poorly, gives 14% of the conductivity.", "The grains' walls are taken to scatter every phonon. The conductivity in grains includes 0.33 W/(m K) of tunnelling, which was calculated again with the walls' scattering added to the modes' widths. The values by axis within one grain include tunnelling.", "Tunnelling isn't calculated again for the mean values without four-phonon scattering and with one isotope of each element, but is held at 0.33 W/(m K).", "By the fitted force constants, the lowest optical mode at Γ is 76 cm⁻¹, moving the atoms mostly perpendicular to c, with 48% of its kinetic energy on Te, 34% on O and 18% on Ti; and the lowest mode of the waves that double the cell, at A, is 50 cm⁻¹, moving the atoms mostly perpendicular to c, with 43% of its kinetic energy on Te, 32% on O and 16% on Ti. A mode can be low because its atoms are heavy, so these shares needn't show which atom is held most loosely.", "A separate calculation of its harmonic spectrum, by frozen waves, found no imaginary mode at its own wavevectors."]}, "run_times": {"this_property": ["Drawing of randomly displaced supercells: 1 s on 4 vCPUs (Intel Xeon).", "r²SCAN single point, 76 runs: from 7 s (54 atoms, 2×2×2 k-mesh) to 23 s (90 atoms, 2×2×2 k-mesh) on 16 vCPUs (AMD EPYC), summing to 16 min.", "r²SCAN single point, 6 runs (54 atoms, 6 k-points): 14 to 20 s each on 4 vCPUs (AMD EPYC), summing to 1.7 min.", "r²SCAN DFPT permittivity and Born charges with their ground state (18 atoms, 48 k-points, further k-points of its own for the field's response): 16 s on 16 vCPUs (AMD EPYC).", "phono3py and FourPhonon, phonon Boltzmann transport with three-phonon scattering and randomly sampled four-phonon processes, after a fit of force constants to given forces (18 atoms, 405 three-phonon q-points): 3.1 min on 16 vCPUs (AMD EPYC).", "Together these used 5.2 vCPU-hours."]}}